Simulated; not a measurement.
{"formula": "Zn3Al4Cr2O12", "space_group": "C2/m", "property": "magnetic ground state among collinear orders", "method": {"name": "r²SCAN+U (U = 1 eV on Cr)", "program": "dft", "known_error": "On oxides and halides with a U in our tests, it told rightly whether a magnet has a net moment or is an antiferromagnet in 158 of 184, missed measured ordered moments by 0.3 μB on average, and gave an order to 10 of 11 that really have none. Its competing phases and elements may have used any of our builds. Put on one zero, their energies agreed within 0.13 meV per atom in nine of ten, but about one magnetic run in fifty ended in another state."}, "notes": ["The moments are spins alone, and a site's is that within a sphere whose radius is about 0.4 of its atom's shortest bond.", "A label such as Cr1 counts that element's sites, in the structure's order.", "In our tests on oxides, the gap in r²SCAN with a U missed measured ones by 0.5 eV on average, and was about as often too wide as too narrow."], "caution": "Some of these results are doubtful; see the notes after them.", "structure": {"cell": {"a": 19.147, "b": 5.739, "c": 8.178, "beta": 114.7}, "sites": [["Zn", "4i", 0.0836, 0, 0.7117], ["Zn", "4i", 0.2488, 0, 0.6237], ["Zn", "4i", 0.4167, 0, 0.0422], ["Al", "4e", 0.25, 0.25, 0], ["Al", "4i", 0.1669, 0, 0.1654], ["Al", "8j", 0.0846, 0.2493, 0.3321], ["Cr", "2a", 0, 0, 0], ["Cr", "2d", 0, 0.5, 0.5], ["Cr", "4i", 0.3328, 0, 0.3338], ["O", "4i", 0.0114, 0, 0.2527], ["O", "4i", 0.1584, 0, 0.3916], ["O", "4i", 0.176, 0, 0.9396], ["O", "4i", 0.3226, 0, 0.0816], ["O", "4i", 0.3434, 0, 0.5864], ["O", "4i", 0.4891, 0, 0.7328], ["O", "8j", 0.0838, 0.2668, 0.5636], ["O", "8j", 0.0865, 0.2248, 0.1015], ["O", "8j", 0.247, 0.2262, 0.2296]], "relaxed_in": "r²SCAN+U (U = 1 eV on Cr)", "starting_structure": "a calculated one from the Materials Project"}, "values": {"magnetic_order": "ferrimagnetic", "kind_of_order_is_decided_in_this_method": true, "net_moment_μB_per_formula_unit": 0.0, "site_moments_μB": {"Cr1": 2.45, "Cr2": 2.43, "Cr3": -2.44}, "list_of_orders": [{"order": "spins opposed in all of the Cr2–Cr3 pairs at 2.93 Å, half of the Cr1–Cr2 pairs at 4.99 Å, half of the Cr3–Cr3 pairs at 5.71 Å and 3/5 of the Cr1–Cr3 pairs at 5.79 Å", "energy_meV_per_magnetic_atom": -6.5}, {"order": "spins opposed in all of the Cr2–Cr3 pairs at 2.93 Å, none of the Cr1–Cr2 pairs at 4.99 Å, all of the Cr3–Cr3 pairs at 5.71 Å and 4/5 of the Cr1–Cr3 pairs at 5.79 Å", "energy_meV_per_magnetic_atom": -6.4}, {"order": "spins opposed in all of the Cr2–Cr3 pairs at 2.93 Å, half of the Cr1–Cr2 pairs at 4.99 Å, half of the Cr3–Cr3 pairs at 5.71 Å and 2/5 of the Cr1–Cr3 pairs at 5.79 Å", "energy_meV_per_magnetic_atom": -6.3}, {"order": "the ground state's order (spins opposed in all of the Cr2–Cr3 pairs at 2.93 Å, none of the Cr1–Cr2 pairs at 4.99 Å, none of the Cr3–Cr3 pairs at 5.71 Å and all of the Cr1–Cr3 pairs at 5.79 Å)", "energy_meV_per_magnetic_atom": -6.1}, {"order": "parallel spins", "energy_meV_per_magnetic_atom": 0}]}, "ground_state": {"method": "r²SCAN+U", "program": "dft", "energy_above_hull_meV_per_atom": 2}, "notes_on_the_results": {"notes": ["By their coarse meshes of k-points, the list's energies can be several meV off.", "Its opposed Cr moments are equal, as in an antiferromagnet, and it counts as ferrimagnetic only because no symmetry relates their sites. Spins are opposed in all of the Cr2–Cr3 pairs at 2.91 Å.", "No state is clearly lower than this one, of those found from 17 collinear starts. The list's distances and energies, per Cr, are from rougher runs with fewer k-points, on the structure relaxed from parallel spins. With the two compared states relaxed and with the full k-points, this state lies 7.8 meV per Cr below parallel spins. The list leaves out further states, from −5.9 up."]}}